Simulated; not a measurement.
{"material": "amorphous Zr₀.₉Dy₀.₁O₁.₉₅ on 4H-SiC", "family": "amorphous insulators on GaN and silicon carbide", "design": {"channel": "4H-SiC", "host": "Zr", "guest": "Dy", "share": 0.1, "nitrogen": 0}, "what": "one periodic stack of amorphous Zr₀.₉Dy₀.₁O₁.₉₅ and 4H-SiC(0001), with two interfaces", "formula": "Dy4Zr31C120H24O80Si120", "method": "Quenched from the melt with the learned potential PET-MAD, and partly relaxed in r²SCAN (our DFT code) with the channel's inner planes held. The barriers use this stack's line-up, HSE06 edges for the channel, and dielectric-dependent PBE0 edges for the vibrating glass. The channel is two mirrored halves, whose backs are capped with hydrogen and face each other across a gap.", "check_against_measurements": {"summary": "Barriers for holes were compared with 18 photoemission values from three groups, mostly of simple oxides on GaN. A change of insulator within one group's values was 0.63 eV off, against 1.03 eV for predicting no change, but among the metal oxides alone it was hardly better than predicting no change. Barriers for electrons failed the same check (1.6 eV off, no better than no change), and oxynitrides, the interface's own dipole and the other properties are unchecked.", "properties": {"barrier for holes": {"bar": "missed, with an error in a change of 0.63 eV, where 0.5 was allowed and predicting no change gives 1.03", "least_change_taken_as_resolved": "0.65 eV"}}, "failed": {"barrier for electrons": "an error in a change of 1.63 eV, against a bar of 0.50 and 1.60 for predicting no change"}}, "known_limit": "Against 12 measured cases on GaN and SiC, ten of this method's conduction edges were within about 0.8 eV, as often high as low. MgO's was about 3 eV too low, and that of an oxide of Al and Ti 1.5 eV too high. So a change in the barrier for electrons between insulators was no better than predicting none. Where our DFT code holds a lanthanide's 4f shell in the core, it uses pslibrary's PAW files with an added f projector. That projector was set by agreement with VASP, so a repeat in VASP isn't wholly independent.", "caveats": ["The learned potential treated Dy as Y. DFT has Dy with its 4f shell in the core, so the edges leave out any 4f levels.", "By our own rule, a cell is partly crystallised if its cations' strongest Bragg peak is over half a perfect crystal's. Glassy ones have 0.15 to 0.4 of it, and some lie between.", "The hybrid's gaps of these glasses can miss those of real films by about 2 eV either way. Silica's is 9.9 eV against a measured 8.9 (Afanas'ev and Stesmans, 2000), and MgO's barriers on GaN are 2.3 eV for holes and 0.1 for electrons, against a measured 1.2 and 2.8 (Supardan and colleagues, 2019)."], "quench_ps": 13.8, "partly_crystallised": false, "strongest_bragg_peak_of_the_cations": 0.258, "barriers_ev": {"electrons": 0.521, "holes": 1.839}, "r2scan_gap_at_one_k_point_ev": 2.987, "largest_force_left_ev_angstrom": 0.104, "structure_from_learned_potential": {"lattice_angstrom": [[9.228, 5.328, 0.0], [-9.228, 5.328, 0.0], [0.0, 0.0, 45.882]], "sites_fractional": [["Si", 0.9985, 0.5, 0.5989], ["Si", 0.1667, 0.8346, 0.5987], ["Si", 0.0005, 0.0016, 0.5966], ["Si", 0.1615, 0.3339, 0.5969], ["Si", 0.3329, 0.6687, 0.5982], ["Si", 0.3327, 0.1711, 0.5992], ["Si", 0.4979, 0.5, 0.5963], ["Si", 0.6591, 0.83, 0.5963], ["Si", 0.4994, 0.0006, 0.5962], ["Si", 0.6603, 0.3311, 0.5993], ["Si", 0.835, 0.6706, 0.5975], ["Si", 0.8317, 0.1744, 0.5965], ["C", 0.1651, 0.6673, 0.5848], ["C", 0.3318, 0.0029, 0.5848], ["C", 0.1661, 0.1681, 0.584], ["C", 0.3308, 0.5007, 0.5841], ["C", 0.4973, 0.833, 0.5826], ["C", 0.4977, 0.3333, 0.5838], ["C", 0.6665, 0.6677, 0.5834], ["C", 0.8304, 0.0015, 0.585], ["C", 0.6648, 0.1693, 0.5834], ["C", 0.8304, 0.4998, 0.5855], ["C", 0.0008, 0.8353, 0.5837], ["C", 0.9981, 0.3359, 0.5829], ["Si", 0.1663, 0.6667, 0.5431], ["Si", 0.3327, 0.0007, 0.543], ["Si", 0.1671, 0.1669, 0.5426], ["Si", 0.3327, 0.5002, 0.5427], ["Si", 0.4993, 0.8329, 0.542], ["Si", 0.4995, 0.3328, 0.5427], ["Si", 0.6668, 0.6668, 0.5423], ["Si", 0.8327, 0.0003, 0.5427], ["Si", 0.6664, 0.1676, 0.5424], ["Si", 0.8326, 0.4997, 0.5433], ["Si", 0.0004, 0.8335, 0.5425], ["Si", 0.9997, 0.3341, 0.5422], ["C", 0.1667, 0.5, 0.5288], ["C", 0.3333, 0.8333, 0.5288], ["C", 0.1667, 1.0, 0.5288], ["C", 0.3333, 0.3333, 0.5288], ["C", 0.5, 0.6667, 0.5288], ["C", 0.5, 0.1667, 0.5288], ["C", 0.6667, 0.5, 0.5288], ["C", 0.8333, 0.8333, 0.5288], ["C", 0.6667, 1.0, 0.5288], ["C", 0.8333, 0.3333, 0.5288], ["C", 0.0, 0.6667, 0.5288], ["C", 0.0, 0.1667, 0.5288], ["Si", 0.1667, 0.5, 0.4875], ["Si", 0.3333, 0.8333, 0.4875], ["Si", 0.1667, 1.0, 0.4875], ["Si", 0.3333, 0.3333, 0.4875], ["Si", 0.5, 0.6667, 0.4875], ["Si", 0.5, 0.1667, 0.4875], ["Si", 0.6667, 0.5, 0.4875], ["Si", 0.8333, 0.8333, 0.4875], ["Si", 0.6667, 1.0, 0.4875], ["Si", 0.8333, 0.3333, 0.4875], ["Si", 0.0, 0.6667, 0.4875], ["Si", 0.0, 0.1667, 0.4875], ["C", 0.1667, 0.6667, 0.4738], ["C", 0.3333, 0.0, 0.4738], ["C", 0.1667, 0.1667, 0.4738], ["C", 0.3333, 0.5, 0.4738], ["C", 0.5, 0.8333, 0.4738], ["C", 0.5, 0.3333, 0.4738], ["C", 0.6667, 0.6667, 0.4738], ["C", 0.8333, 0.0, 0.4738], ["C", 0.6667, 0.1667, 0.4738], ["C", 0.8333, 0.5, 0.4738], ["C", 0.0, 0.8333, 0.4738], ["C", 0.0, 0.3333, 0.4738], ["Si", 0.1667, 0.6667, 0.4326], ["Si", 0.3333, 0.0, 0.4326], ["Si", 0.1667, 0.1667, 0.4326], ["Si", 0.3333, 0.5, 0.4326], ["Si", 0.5, 0.8333, 0.4326], ["Si", 0.5, 0.3333, 0.4326], ["Si", 0.6667, 0.6667, 0.4326], ["Si", 0.8333, 0.0, 0.4326], ["Si", 0.6667, 0.1667, 0.4326], ["Si", 0.8333, 0.5, 0.4326], ["Si", 0.0, 0.8333, 0.4326], ["Si", 0.0, 0.3333, 0.4326], ["C", 1.0, 0.5, 0.419], ["C", 0.1667, 0.8333, 0.419], ["C", 0.0, 0.0, 0.419], ["C", 0.1667, 0.3333, 0.419], ["C", 0.3333, 0.6667, 0.419], ["C", 0.3333, 0.1667, 0.419], ["C", 0.5, 0.5, 0.419], ["C", 0.6667, 0.8333, 0.419], ["C", 0.5, 1.0, 0.419], ["C", 0.6667, 0.3333, 0.419], ["C", 0.8333, 0.6667, 0.419], ["C", 0.8333, 0.1667, 0.419], ["Si", 1.0, 0.5, 0.3778], ["Si", 0.1667, 0.8333, 0.3778], ["Si", 0.0, 0.0, 0.3778], ["Si", 0.1667, 0.3333, 0.3778], ["Si", 0.3333, 0.6667, 0.3778], ["Si", 0.3333, 0.1667, 0.3778], ["Si", 0.5, 0.5, 0.3778], ["Si", 0.6667, 0.8333, 0.3778], ["Si", 0.5, 1.0, 0.3778], ["Si", 0.6667, 0.3333, 0.3778], ["Si", 0.8333, 0.6667, 0.3778], ["Si", 0.8333, 0.1667, 0.3778], ["C", 0.1667, 0.6667, 0.364], ["C", 0.3333, 0.0, 0.364], ["C", 0.1667, 0.1667, 0.364], ["C", 0.3333, 0.5, 0.364], ["C", 0.5, 0.8333, 0.364], ["C", 0.5, 0.3333, 0.364], ["C", 0.6667, 0.6667, 0.364], ["C", 0.8333, 0.0, 0.364], ["C", 0.6667, 0.1667, 0.364], ["C", 0.8333, 0.5, 0.364], ["C", 0.0, 0.8333, 0.364], ["C", 0.0, 0.3333, 0.364], ["H", 0.1667, 0.6667, 0.3407], ["H", 0.3333, 0.0, 0.3407], ["H", 0.1667, 0.1667, 0.3407], ["H", 0.3333, 0.5, 0.3407], ["H", 0.5, 0.8333, 0.3407], ["H", 0.5, 0.3333, 0.3407], ["H", 0.6667, 0.6667, 0.3407], ["H", 0.8333, 0.0, 0.3407], ["H", 0.6667, 0.1667, 0.3407], ["H", 0.8333, 0.5, 0.3407], ["H", 0.0, 0.8333, 0.3407], ["H", 0.0, 0.3333, 0.3407], ["Si", 0.0028, 0.501, 0.9996], ["Si", 0.1704, 0.8357, 0.0], ["Si", 0.0056, 0.0008, 0.0014], ["Si", 0.1686, 0.3344, 0.9999], ["Si", 0.3327, 0.6646, 0.9995], ["Si", 0.338, 0.1692, 0.9994], ["Si", 0.5006, 0.5006, 0.9998], ["Si", 0.6686, 0.8341, 0.0002], ["Si", 0.5012, 0.0001, 0.9995], ["Si", 0.6697, 0.3367, 0.0001], ["Si", 0.8371, 0.6689, 0.0005], ["Si", 0.8368, 0.1673, 0.0004], ["C", 0.1675, 0.6672, 0.0134], ["C", 0.337, 0.0025, 0.0136], ["C", 0.1715, 0.169, 0.0135], ["C", 0.3345, 0.5, 0.0138], ["C", 0.5012, 0.8339, 0.0132], ["C", 0.5029, 0.335, 0.0136], ["C", 0.6682, 0.6677, 0.0133], ["C", 0.836, 0.0007, 0.0139], ["C", 0.6686, 0.1677, 0.0129], ["C", 0.836, 0.5008, 0.0137], ["C", 0.0035, 0.834, 0.0143], ["C", 0.0015, 0.3341, 0.0137], ["Si", 0.1666, 0.6666, 0.0546], ["Si", 0.3341, 0.0005, 0.0547], ["Si", 0.168, 0.1673, 0.0548], ["Si", 0.3335, 0.5, 0.0547], ["Si", 0.5, 0.8334, 0.0546], ["Si", 0.5003, 0.3335, 0.0548], ["Si", 0.6667, 0.6668, 0.0547], ["Si", 0.8336, 0.0001, 0.055], ["Si", 0.6668, 0.1668, 0.0546], ["Si", 0.8338, 0.5, 0.0548], ["Si", 0.0007, 0.8333, 0.0551], ["Si", 0.0003, 0.3336, 0.0548], ["C", 0.1667, 0.5, 0.0685], ["C", 0.3333, 0.8333, 0.0685], ["C", 0.1667, 1.0, 0.0685], ["C", 0.3333, 0.3333, 0.0685], ["C", 0.5, 0.6667, 0.0685], ["C", 0.5, 0.1667, 0.0685], ["C", 0.6667, 0.5, 0.0685], ["C", 0.8333, 0.8333, 0.0685], ["C", 0.6667, 1.0, 0.0685], ["C", 0.8333, 0.3333, 0.0685], ["C", 0.0, 0.6667, 0.0685], ["C", 0.0, 0.1667, 0.0685], ["Si", 0.1667, 0.5, 0.1098], ["Si", 0.3333, 0.8333, 0.1098], ["Si", 0.1667, 1.0, 0.1098], ["Si", 0.3333, 0.3333, 0.1098], ["Si", 0.5, 0.6667, 0.1098], ["Si", 0.5, 0.1667, 0.1098], ["Si", 0.6667, 0.5, 0.1098], ["Si", 0.8333, 0.8333, 0.1098], ["Si", 0.6667, 1.0, 0.1098], ["Si", 0.8333, 0.3333, 0.1098], ["Si", 0.0, 0.6667, 0.1098], ["Si", 0.0, 0.1667, 0.1098], ["C", 0.1667, 0.6667, 0.1235], ["C", 0.3333, 0.0, 0.1235], ["C", 0.1667, 0.1667, 0.1235], ["C", 0.3333, 0.5, 0.1235], ["C", 0.5, 0.8333, 0.1235], ["C", 0.5, 0.3333, 0.1235], ["C", 0.6667, 0.6667, 0.1235], ["C", 0.8333, 0.0, 0.1235], ["C", 0.6667, 0.1667, 0.1235], ["C", 0.8333, 0.5, 0.1235], ["C", 0.0, 0.8333, 0.1235], ["C", 0.0, 0.3333, 0.1235], ["Si", 0.1667, 0.6667, 0.1646], ["Si", 0.3333, 0.0, 0.1646], ["Si", 0.1667, 0.1667, 0.1646], ["Si", 0.3333, 0.5, 0.1646], ["Si", 0.5, 0.8333, 0.1646], ["Si", 0.5, 0.3333, 0.1646], ["Si", 0.6667, 0.6667, 0.1646], ["Si", 0.8333, 0.0, 0.1646], ["Si", 0.6667, 0.1667, 0.1646], ["Si", 0.8333, 0.5, 0.1646], ["Si", 0.0, 0.8333, 0.1646], ["Si", 0.0, 0.3333, 0.1646], ["C", 1.0, 0.5, 0.1782], ["C", 0.1667, 0.8333, 0.1782], ["C", 0.0, 0.0, 0.1782], ["C", 0.1667, 0.3333, 0.1782], ["C", 0.3333, 0.6667, 0.1782], ["C", 0.3333, 0.1667, 0.1782], ["C", 0.5, 0.5, 0.1782], ["C", 0.6667, 0.8333, 0.1782], ["C", 0.5, 1.0, 0.1782], ["C", 0.6667, 0.3333, 0.1782], ["C", 0.8333, 0.6667, 0.1782], ["C", 0.8333, 0.1667, 0.1782], ["Si", 1.0, 0.5, 0.2195], ["Si", 0.1667, 0.8333, 0.2195], ["Si", 0.0, 0.0, 0.2195], ["Si", 0.1667, 0.3333, 0.2195], ["Si", 0.3333, 0.6667, 0.2195], ["Si", 0.3333, 0.1667, 0.2195], ["Si", 0.5, 0.5, 0.2195], ["Si", 0.6667, 0.8333, 0.2195], ["Si", 0.5, 1.0, 0.2195], ["Si", 0.6667, 0.3333, 0.2195], ["Si", 0.8333, 0.6667, 0.2195], ["Si", 0.8333, 0.1667, 0.2195], ["C", 0.1667, 0.6667, 0.2333], ["C", 0.3333, 0.0, 0.2333], ["C", 0.1667, 0.1667, 0.2333], ["C", 0.3333, 0.5, 0.2333], ["C", 0.5, 0.8333, 0.2333], ["C", 0.5, 0.3333, 0.2333], ["C", 0.6667, 0.6667, 0.2333], ["C", 0.8333, 0.0, 0.2333], ["C", 0.6667, 0.1667, 0.2333], ["C", 0.8333, 0.5, 0.2333], ["C", 0.0, 0.8333, 0.2333], ["C", 0.0, 0.3333, 0.2333], ["H", 0.1667, 0.6667, 0.2566], ["H", 0.3333, 0.0, 0.2566], ["H", 0.1667, 0.1667, 0.2566], ["H", 0.3333, 0.5, 0.2566], ["H", 0.5, 0.8333, 0.2566], ["H", 0.5, 0.3333, 0.2566], ["H", 0.6667, 0.6667, 0.2566], ["H", 0.8333, 0.0, 0.2566], ["H", 0.6667, 0.1667, 0.2566], ["H", 0.8333, 0.5, 0.2566], ["H", 0.0, 0.8333, 0.2566], ["H", 0.0, 0.3333, 0.2566], ["O", 0.8341, 0.1842, 0.6329], ["O", 0.5089, 0.6933, 0.8916], ["O", 0.244, 0.5824, 0.7437], ["O", 0.69, 0.4832, 0.6808], ["O", 0.3159, 0.595, 0.8402], ["O", 0.1847, 0.8518, 0.9648], ["Zr", 0.4624, 0.8472, 0.6618], ["Zr", 0.8677, 0.5495, 0.9343], ["O", 0.1322, 0.2611, 0.7945], ["Zr", 0.1918, 0.2304, 0.6661], ["O", 0.2574, 0.2905, 0.8497], ["O", 0.0055, 0.9976, 0.966], ["Zr", 0.6784, 0.1782, 0.9349], ["O", 0.5679, 0.2707, 0.7149], ["O", 0.331, 0.6607, 0.9646], ["O", 0.163, 0.0446, 0.6822], ["O", 0.8905, 0.7077, 0.8549], ["Zr", 0.8564, 0.9815, 0.939], ["O", 0.0164, 0.7655, 0.7037], ["Zr", 0.7715, 0.0084, 0.873], ["O", 0.46, 0.0406, 0.6838], ["O", 0.6144, 0.0185, 0.8566], ["O", 0.2003, 0.8577, 0.7458], ["Dy", 0.9118, 0.8697, 0.8188], ["O", 0.013, 0.4242, 0.7998], ["Zr", 0.5939, 0.2512, 0.7945], ["O", 0.9482, 0.1715, 0.8532], ["O", 0.6741, 0.8416, 0.964], ["O", 0.6493, 0.823, 0.6332], ["O", 0.356, 0.8656, 0.9075], ["Zr", 0.9818, 0.8119, 0.7474], ["O", 0.4964, 0.4908, 0.9644], ["O", 0.9727, 0.1598, 0.6793], ["O", 0.8278, 0.8384, 0.6778], ["O", 0.747, 0.4089, 0.8183], ["O", 0.3873, 0.3552, 0.6846], ["O", 0.4384, 0.4829, 0.742], ["O", 0.4216, 0.8387, 0.8038], ["O", 0.992, 0.1657, 0.9129], ["O", 0.7303, 0.1638, 0.7956], ["Zr", 0.707, 0.6668, 0.8771], ["Zr", 0.1502, 0.6767, 0.7198], ["O", 0.3245, 0.7269, 0.6946], ["O", 0.6733, 0.3402, 0.9636], ["O", 0.1949, 0.4707, 0.9012], ["Zr", 0.1394, 0.1617, 0.8834], ["O", 0.5052, 0.1779, 0.9182], ["Dy", 0.4798, 0.7851, 0.932], ["O", 0.1594, 0.3355, 0.9646], ["O", 0.9876, 0.5163, 0.6947], ["O", 0.9584, 0.5849, 0.7468], ["O", 0.3331, 0.1881, 0.6355], ["O", 0.996, 0.4855, 0.6343], ["Zr", 0.0357, 0.859, 0.6647], ["Zr", 0.3613, 0.4963, 0.8713], ["O", 0.0143, 0.6848, 0.9088], ["O", 0.8419, 0.6895, 0.6336], ["Zr", 0.5938, 0.0933, 0.7173], ["Zr", 0.2689, 0.2038, 0.8106], ["O", 0.1764, 0.0119, 0.9055], ["Zr", 0.9086, 0.5365, 0.7914], ["O", 0.5037, 0.0032, 0.9628], ["O", 0.4609, 0.3606, 0.7937], ["O", 0.4982, 0.056, 0.7629], ["O", 0.5837, 0.7221, 0.7816], ["O", 0.0759, 0.0029, 0.8533], ["O", 0.8579, 0.7038, 0.7856], ["Dy", 0.2493, 0.58, 0.7937], ["O", 0.546, 0.509, 0.8579], ["Zr", 0.7834, 0.4498, 0.7169], ["O", 0.3985, 0.1051, 0.8136], ["Zr", 0.7307, 0.8414, 0.7175], ["O", 0.3506, 0.1737, 0.9633], ["O", 0.3482, 0.6849, 0.6335], ["O", 0.6794, 0.5163, 0.9135], ["O", 0.6634, 0.9648, 0.6853], ["O", 0.1595, 0.8356, 0.6344], ["O", 0.638, 0.3117, 0.6347], ["Zr", 0.0837, 0.8307, 0.8757], ["O", 0.0002, 0.4964, 0.9634], ["O", 0.9207, 0.949, 0.7363], ["O", 0.5038, 0.9938, 0.6313], ["O", 0.1724, 0.409, 0.6872], ["O", 0.6418, 0.9431, 0.7403], ["Zr", 0.0595, 0.3731, 0.9319], ["O", 0.9988, 0.0033, 0.6332], ["Zr", 0.3101, 0.9865, 0.9337], ["Zr", 0.353, 0.5344, 0.7095], ["O", 0.1458, 0.3257, 0.6323], ["O", 0.3326, 0.3215, 0.9049], ["O", 0.8354, 0.1617, 0.964], ["O", 0.6883, 0.0097, 0.9161], ["O", 0.8313, 0.9983, 0.7977], ["Zr", 0.8229, 0.0117, 0.6544], ["O", 0.745, 0.663, 0.7327], ["O", 0.8542, 0.3496, 0.918], ["O", 0.7067, 0.4129, 0.7626], ["O", 0.5462, 0.678, 0.6902], ["O", 0.7303, 0.8345, 0.8495], ["Zr", 0.6, 0.5538, 0.7686], ["O", 0.1307, 0.7022, 0.7956], ["O", 0.8455, 0.6677, 0.9653], ["O", 0.1311, 0.9843, 0.7915], ["O", 0.7928, 0.2632, 0.7037], ["Dy", 0.4077, 0.8241, 0.8567], ["Zr", 0.6219, 0.9398, 0.7838], ["Zr", 0.9769, 0.3598, 0.6686], ["O", 0.2229, 0.8402, 0.8488], ["Zr", 0.4865, 0.3556, 0.933], ["O", 0.8312, 0.8661, 0.9036], ["Zr", 0.6601, 0.6288, 0.6597], ["Zr", 0.2859, 0.9166, 0.7876], ["O", 0.5091, 0.5062, 0.6319], ["Zr", 0.9369, 0.2131, 0.8101], ["Zr", 0.5047, 0.2586, 0.67]]}, "structure_after_r2scan": {"lattice_angstrom": [[9.228, 5.328, 0.0], [-9.228, 5.328, 0.0], [0.0, 0.0, 45.882]], "sites_fractional": [["Si", 0.9982, 0.4979, 0.5985], ["Si", 0.1662, 0.8328, 0.5983], ["Si", 0.0005, 0.9998, 0.5967], ["Si", 0.1617, 0.3324, 0.5968], ["Si", 0.3325, 0.6673, 0.5979], ["Si", 0.3331, 0.1696, 0.5987], ["Si", 0.4985, 0.4991, 0.5961], ["Si", 0.6595, 0.8288, 0.5964], ["Si", 0.4992, 0.9986, 0.5964], ["Si", 0.66, 0.329, 0.5989], ["Si", 0.8347, 0.6687, 0.5973], ["Si", 0.8318, 0.1715, 0.5965], ["C", 0.1648, 0.6658, 0.5846], ["C", 0.3321, 0.0014, 0.5847], ["C", 0.1659, 0.1667, 0.5839], ["C", 0.3309, 0.4994, 0.5841], ["C", 0.4975, 0.8318, 0.5826], ["C", 0.498, 0.3325, 0.5836], ["C", 0.6666, 0.6668, 0.5833], ["C", 0.8307, 0.9997, 0.5848], ["C", 0.6649, 0.1672, 0.5835], ["C", 0.8302, 0.4983, 0.5854], ["C", 0.0005, 0.8338, 0.5836], ["C", 0.998, 0.3339, 0.5828], ["Si", 0.1662, 0.6664, 0.543], ["Si", 0.3328, 0.0004, 0.543], ["Si", 0.167, 0.1666, 0.5426], ["Si", 0.3327, 0.4999, 0.5427], ["Si", 0.4993, 0.8327, 0.5421], ["Si", 0.4996, 0.3327, 0.5426], ["Si", 0.6668, 0.6667, 0.5423], ["Si", 0.8327, 0.9999, 0.5427], ["Si", 0.6664, 0.1672, 0.5424], ["Si", 0.8325, 0.4993, 0.5433], ["Si", 0.0004, 0.8333, 0.5425], ["Si", 0.9996, 0.3337, 0.5422], ["C", 0.1667, 0.5, 0.5288], ["C", 0.3333, 0.8333, 0.5288], ["C", 0.1667, 1.0, 0.5288], ["C", 0.3333, 0.3333, 0.5288], ["C", 0.5, 0.6667, 0.5288], ["C", 0.5, 0.1667, 0.5288], ["C", 0.6667, 0.5, 0.5288], ["C", 0.8333, 0.8333, 0.5288], ["C", 0.6667, 1.0, 0.5288], ["C", 0.8333, 0.3333, 0.5288], ["C", 0.0, 0.6667, 0.5288], ["C", 0.0, 0.1667, 0.5288], ["Si", 0.1667, 0.5, 0.4875], ["Si", 0.3333, 0.8333, 0.4875], ["Si", 0.1667, 1.0, 0.4875], ["Si", 0.3333, 0.3333, 0.4875], ["Si", 0.5, 0.6667, 0.4875], ["Si", 0.5, 0.1667, 0.4875], ["Si", 0.6667, 0.5, 0.4875], ["Si", 0.8333, 0.8333, 0.4875], ["Si", 0.6667, 1.0, 0.4875], ["Si", 0.8333, 0.3333, 0.4875], ["Si", 0.0, 0.6667, 0.4875], ["Si", 0.0, 0.1667, 0.4875], ["C", 0.1667, 0.6667, 0.4738], ["C", 0.3333, 0.0, 0.4738], ["C", 0.1667, 0.1667, 0.4738], ["C", 0.3333, 0.5, 0.4738], ["C", 0.5, 0.8333, 0.4738], ["C", 0.5, 0.3333, 0.4738], ["C", 0.6667, 0.6667, 0.4738], ["C", 0.8333, 0.0, 0.4738], ["C", 0.6667, 0.1667, 0.4738], ["C", 0.8333, 0.5, 0.4738], ["C", 0.0, 0.8333, 0.4738], ["C", 0.0, 0.3333, 0.4738], ["Si", 0.1667, 0.6667, 0.4326], ["Si", 0.3333, 0.0, 0.4326], ["Si", 0.1667, 0.1667, 0.4326], ["Si", 0.3333, 0.5, 0.4326], ["Si", 0.5, 0.8333, 0.4326], ["Si", 0.5, 0.3333, 0.4326], ["Si", 0.6667, 0.6667, 0.4326], ["Si", 0.8333, 0.0, 0.4326], ["Si", 0.6667, 0.1667, 0.4326], ["Si", 0.8333, 0.5, 0.4326], ["Si", 0.0, 0.8333, 0.4326], ["Si", 0.0, 0.3333, 0.4326], ["C", 1.0, 0.5, 0.419], ["C", 0.1667, 0.8333, 0.419], ["C", 0.0, 0.0, 0.419], ["C", 0.1667, 0.3333, 0.419], ["C", 0.3333, 0.6667, 0.419], ["C", 0.3333, 0.1667, 0.419], ["C", 0.5, 0.5, 0.419], ["C", 0.6667, 0.8333, 0.419], ["C", 0.5, 1.0, 0.419], ["C", 0.6667, 0.3333, 0.419], ["C", 0.8333, 0.6667, 0.419], ["C", 0.8333, 0.1667, 0.419], ["Si", 1.0, 0.5, 0.3778], ["Si", 0.1667, 0.8333, 0.3778], ["Si", 0.0, 0.0, 0.3778], ["Si", 0.1667, 0.3333, 0.3778], ["Si", 0.3333, 0.6667, 0.3778], ["Si", 0.3333, 0.1667, 0.3778], ["Si", 0.5, 0.5, 0.3778], ["Si", 0.6667, 0.8333, 0.3778], ["Si", 0.5, 1.0, 0.3778], ["Si", 0.6667, 0.3333, 0.3778], ["Si", 0.8333, 0.6667, 0.3778], ["Si", 0.8333, 0.1667, 0.3778], ["C", 0.1667, 0.6667, 0.364], ["C", 0.3333, 0.0, 0.364], ["C", 0.1667, 0.1667, 0.364], ["C", 0.3333, 0.5, 0.364], ["C", 0.5, 0.8333, 0.364], ["C", 0.5, 0.3333, 0.364], ["C", 0.6667, 0.6667, 0.364], ["C", 0.8333, 0.0, 0.364], ["C", 0.6667, 0.1667, 0.364], ["C", 0.8333, 0.5, 0.364], ["C", 0.0, 0.8333, 0.364], ["C", 0.0, 0.3333, 0.364], ["H", 0.1667, 0.6667, 0.3407], ["H", 0.3333, 0.0, 0.3407], ["H", 0.1667, 0.1667, 0.3407], ["H", 0.3333, 0.5, 0.3407], ["H", 0.5, 0.8333, 0.3407], ["H", 0.5, 0.3333, 0.3407], ["H", 0.6667, 0.6667, 0.3407], ["H", 0.8333, 0.0, 0.3407], ["H", 0.6667, 0.1667, 0.3407], ["H", 0.8333, 0.5, 0.3407], ["H", 0.0, 0.8333, 0.3407], ["H", 0.0, 0.3333, 0.3407], ["Si", 0.0021, 0.5, 0.9997], ["Si", 0.169, 0.8342, 0.9999], ["Si", 0.0041, 0.9992, 0.0012], ["Si", 0.1676, 0.3332, 0.9998], ["Si", 0.3316, 0.6633, 0.9993], ["Si", 0.3362, 0.1674, 0.9994], ["Si", 0.4993, 0.4992, 0.9997], ["Si", 0.6672, 0.8325, 0.0001], ["Si", 0.4997, 0.998, 0.9993], ["Si", 0.6685, 0.3356, 0.9999], ["Si", 0.8361, 0.6677, 0.0004], ["Si", 0.836, 0.1659, 0.0003], ["C", 0.1669, 0.6663, 0.0133], ["C", 0.3359, 0.0011, 0.0134], ["C", 0.17, 0.1676, 0.0133], ["C", 0.3337, 0.499, 0.0136], ["C", 0.5002, 0.8325, 0.013], ["C", 0.5017, 0.3336, 0.0134], ["C", 0.6673, 0.6664, 0.0131], ["C", 0.8349, 0.9993, 0.0137], ["C", 0.6676, 0.1664, 0.0125], ["C", 0.8351, 0.4998, 0.0135], ["C", 0.0024, 0.833, 0.0142], ["C", 0.0006, 0.333, 0.0135], ["Si", 0.1664, 0.6664, 0.0546], ["Si", 0.3339, 0.0002, 0.0547], ["Si", 0.1677, 0.1671, 0.0547], ["Si", 0.3333, 0.4997, 0.0546], ["Si", 0.4997, 0.8331, 0.0545], ["Si", 0.5001, 0.3332, 0.0547], ["Si", 0.6665, 0.6665, 0.0546], ["Si", 0.8334, 0.9998, 0.0549], ["Si", 0.6666, 0.1665, 0.0545], ["Si", 0.8337, 0.4998, 0.0548], ["Si", 0.0005, 0.833, 0.055], ["Si", 0.0001, 0.3334, 0.0548], ["C", 0.1667, 0.5, 0.0685], ["C", 0.3333, 0.8333, 0.0685], ["C", 0.1667, 1.0, 0.0685], ["C", 0.3333, 0.3333, 0.0685], ["C", 0.5, 0.6667, 0.0685], ["C", 0.5, 0.1667, 0.0685], ["C", 0.6667, 0.5, 0.0685], ["C", 0.8333, 0.8333, 0.0685], ["C", 0.6667, 1.0, 0.0685], ["C", 0.8333, 0.3333, 0.0685], ["C", 0.0, 0.6667, 0.0685], ["C", 0.0, 0.1667, 0.0685], ["Si", 0.1667, 0.5, 0.1098], ["Si", 0.3333, 0.8333, 0.1098], ["Si", 0.1667, 1.0, 0.1098], ["Si", 0.3333, 0.3333, 0.1098], ["Si", 0.5, 0.6667, 0.1098], ["Si", 0.5, 0.1667, 0.1098], ["Si", 0.6667, 0.5, 0.1098], ["Si", 0.8333, 0.8333, 0.1098], ["Si", 0.6667, 1.0, 0.1098], ["Si", 0.8333, 0.3333, 0.1098], ["Si", 0.0, 0.6667, 0.1098], ["Si", 0.0, 0.1667, 0.1098], ["C", 0.1667, 0.6667, 0.1235], ["C", 0.3333, 0.0, 0.1235], ["C", 0.1667, 0.1667, 0.1235], ["C", 0.3333, 0.5, 0.1235], ["C", 0.5, 0.8333, 0.1235], ["C", 0.5, 0.3333, 0.1235], ["C", 0.6667, 0.6667, 0.1235], ["C", 0.8333, 0.0, 0.1235], ["C", 0.6667, 0.1667, 0.1235], ["C", 0.8333, 0.5, 0.1235], ["C", 0.0, 0.8333, 0.1235], ["C", 0.0, 0.3333, 0.1235], ["Si", 0.1667, 0.6667, 0.1646], ["Si", 0.3333, 0.0, 0.1646], ["Si", 0.1667, 0.1667, 0.1646], ["Si", 0.3333, 0.5, 0.1646], ["Si", 0.5, 0.8333, 0.1646], ["Si", 0.5, 0.3333, 0.1646], ["Si", 0.6667, 0.6667, 0.1646], ["Si", 0.8333, 0.0, 0.1646], ["Si", 0.6667, 0.1667, 0.1646], ["Si", 0.8333, 0.5, 0.1646], ["Si", 0.0, 0.8333, 0.1646], ["Si", 0.0, 0.3333, 0.1646], ["C", 1.0, 0.5, 0.1782], ["C", 0.1667, 0.8333, 0.1782], ["C", 0.0, 0.0, 0.1782], ["C", 0.1667, 0.3333, 0.1782], ["C", 0.3333, 0.6667, 0.1782], ["C", 0.3333, 0.1667, 0.1782], ["C", 0.5, 0.5, 0.1782], ["C", 0.6667, 0.8333, 0.1782], ["C", 0.5, 1.0, 0.1782], ["C", 0.6667, 0.3333, 0.1782], ["C", 0.8333, 0.6667, 0.1782], ["C", 0.8333, 0.1667, 0.1782], ["Si", 1.0, 0.5, 0.2195], ["Si", 0.1667, 0.8333, 0.2195], ["Si", 0.0, 0.0, 0.2195], ["Si", 0.1667, 0.3333, 0.2195], ["Si", 0.3333, 0.6667, 0.2195], ["Si", 0.3333, 0.1667, 0.2195], ["Si", 0.5, 0.5, 0.2195], ["Si", 0.6667, 0.8333, 0.2195], ["Si", 0.5, 1.0, 0.2195], ["Si", 0.6667, 0.3333, 0.2195], ["Si", 0.8333, 0.6667, 0.2195], ["Si", 0.8333, 0.1667, 0.2195], ["C", 0.1667, 0.6667, 0.2333], ["C", 0.3333, 0.0, 0.2333], ["C", 0.1667, 0.1667, 0.2333], ["C", 0.3333, 0.5, 0.2333], ["C", 0.5, 0.8333, 0.2333], ["C", 0.5, 0.3333, 0.2333], ["C", 0.6667, 0.6667, 0.2333], ["C", 0.8333, 0.0, 0.2333], ["C", 0.6667, 0.1667, 0.2333], ["C", 0.8333, 0.5, 0.2333], ["C", 0.0, 0.8333, 0.2333], ["C", 0.0, 0.3333, 0.2333], ["H", 0.1667, 0.6667, 0.2566], ["H", 0.3333, 0.0, 0.2566], ["H", 0.1667, 0.1667, 0.2566], ["H", 0.3333, 0.5, 0.2566], ["H", 0.5, 0.8333, 0.2566], ["H", 0.5, 0.3333, 0.2566], ["H", 0.6667, 0.6667, 0.2566], ["H", 0.8333, 0.0, 0.2566], ["H", 0.6667, 0.1667, 0.2566], ["H", 0.8333, 0.5, 0.2566], ["H", 0.0, 0.8333, 0.2566], ["H", 0.0, 0.3333, 0.2566], ["O", 0.8347, 0.1775, 0.6329], ["O", 0.506, 0.6931, 0.8906], ["O", 0.2443, 0.5711, 0.7434], ["O", 0.6924, 0.476, 0.6805], ["O", 0.3124, 0.5817, 0.84], ["O", 0.1816, 0.848, 0.9645], ["Zr", 0.4638, 0.8412, 0.6615], ["Zr", 0.8657, 0.5458, 0.9349], ["O", 0.1289, 0.2457, 0.795], ["Zr", 0.1947, 0.2266, 0.6655], ["O", 0.2581, 0.2854, 0.8499], ["O", 0.0033, 0.9954, 0.9657], ["Zr", 0.6768, 0.1755, 0.935], ["O", 0.5693, 0.261, 0.7144], ["O", 0.3288, 0.6588, 0.9643], ["O", 0.1697, 0.0421, 0.6813], ["O", 0.8929, 0.7052, 0.8551], ["Zr", 0.8546, 0.9797, 0.9392], ["O", 0.0254, 0.7642, 0.7038], ["Zr", 0.7645, 0.9972, 0.8728], ["O", 0.4607, 0.0305, 0.684], ["O", 0.6111, 0.0051, 0.8539], ["O", 0.2048, 0.8463, 0.7462], ["Dy", 0.9121, 0.8615, 0.8187], ["O", 0.0097, 0.4106, 0.7982], ["Zr", 0.5899, 0.2398, 0.7942], ["O", 0.9458, 0.1568, 0.8533], ["O", 0.6714, 0.8405, 0.9637], ["O", 0.6499, 0.8216, 0.6332], ["O", 0.3508, 0.8607, 0.9069], ["Zr", 0.988, 0.8057, 0.7484], ["O", 0.4948, 0.4888, 0.9641], ["O", 0.977, 0.1572, 0.679], ["O", 0.8298, 0.8324, 0.678], ["O", 0.7438, 0.3984, 0.8177], ["O", 0.3917, 0.3488, 0.6839], ["O", 0.4458, 0.4795, 0.7419], ["O", 0.4174, 0.8212, 0.8035], ["O", 0.9929, 0.1633, 0.9129], ["O", 0.7283, 0.1537, 0.796], ["Zr", 0.7097, 0.6621, 0.8775], ["Zr", 0.151, 0.6674, 0.7195], ["O", 0.3265, 0.7193, 0.6945], ["O", 0.6714, 0.339, 0.9632], ["O", 0.1959, 0.4706, 0.9015], ["Zr", 0.1374, 0.1542, 0.8832], ["O", 0.5033, 0.174, 0.9181], ["Dy", 0.4774, 0.7826, 0.932], ["O", 0.1588, 0.3333, 0.9644], ["O", 0.9877, 0.509, 0.6944], ["O", 0.9579, 0.5772, 0.7464], ["O", 0.3338, 0.1854, 0.6348], ["O", 0.9953, 0.4826, 0.6338], ["Zr", 0.0381, 0.8548, 0.6648], ["Zr", 0.3608, 0.4894, 0.872], ["O", 0.0097, 0.6793, 0.9084], ["O", 0.8409, 0.6865, 0.6333], ["Zr", 0.5964, 0.0842, 0.7172], ["Zr", 0.2648, 0.1899, 0.8116], ["O", 0.1742, 0.0046, 0.9049], ["Zr", 0.9057, 0.5245, 0.7909], ["O", 0.5007, 0.999, 0.9624], ["O", 0.4571, 0.3473, 0.7937], ["O", 0.4979, 0.0445, 0.7635], ["O", 0.5913, 0.7166, 0.7816], ["O", 0.0885, 0.001, 0.8514], ["O", 0.8559, 0.6922, 0.7861], ["Dy", 0.2448, 0.5656, 0.7934], ["O", 0.5472, 0.5057, 0.8585], ["Zr", 0.7833, 0.4403, 0.7163], ["O", 0.3942, 0.0923, 0.8135], ["Zr", 0.7338, 0.8328, 0.7183], ["O", 0.3485, 0.1703, 0.9631], ["O", 0.3466, 0.6817, 0.6332], ["O", 0.6772, 0.5116, 0.9137], ["O", 0.6648, 0.9579, 0.6859], ["O", 0.159, 0.8331, 0.634], ["O", 0.6362, 0.3071, 0.6343], ["Zr", 0.0882, 0.8244, 0.8753], ["O", 0.9983, 0.4937, 0.9634], ["O", 0.9267, 0.9408, 0.7357], ["O", 0.5041, 0.9905, 0.6315], ["O", 0.1777, 0.4058, 0.6866], ["O", 0.6492, 0.9388, 0.741], ["Zr", 0.0588, 0.3708, 0.9321], ["O", 0.999, 0.9999, 0.6332], ["Zr", 0.3084, 0.983, 0.934], ["Zr", 0.3556, 0.5281, 0.7097], ["O", 0.145, 0.3235, 0.6322], ["O", 0.3297, 0.3146, 0.9047], ["O", 0.8346, 0.1592, 0.9636], ["O", 0.6846, 0.0071, 0.9154], ["O", 0.8329, 0.9908, 0.7972], ["Zr", 0.8239, 0.0069, 0.6552], ["O", 0.7482, 0.6556, 0.733], ["O", 0.8526, 0.3464, 0.9181], ["O", 0.7059, 0.4014, 0.7623], ["O", 0.5491, 0.6723, 0.6905], ["O", 0.7306, 0.826, 0.8491], ["Zr", 0.6027, 0.545, 0.7694], ["O", 0.1272, 0.6875, 0.7949], ["O", 0.8443, 0.6664, 0.9651], ["O", 0.1253, 0.9667, 0.79], ["O", 0.7925, 0.2548, 0.7027], ["Dy", 0.4045, 0.8101, 0.8567], ["Zr", 0.6215, 0.9305, 0.7844], ["Zr", 0.9826, 0.357, 0.6675], ["O", 0.2198, 0.8258, 0.8472], ["Zr", 0.4844, 0.3515, 0.9334], ["O", 0.8266, 0.8634, 0.9034], ["Zr", 0.6608, 0.6217, 0.6599], ["Zr", 0.2851, 0.903, 0.7882], ["O", 0.5111, 0.5053, 0.6317], ["Zr", 0.934, 0.2022, 0.8104], ["Zr", 0.5046, 0.2486, 0.6697]]}, "definitions": "The barrier for holes is the channel's valence edge less the insulator's, and that for electrons is the insulator's conduction edge less the channel's. By our own rule, the glass's valence edge passes over one filled level for every 20 anions, which in oxides usually puts it 0.2 to 0.7 eV under the highest, and with nitrogen can put it further. Its conduction edge passes over up to as many empty levels that are spread over fewer than ten atoms.", "run_times": ["r²SCAN and HSE06 on the channel's crystal in our DFT code (8 atoms): 8 s on 16 vCPUs (Intel Xeon).", "melt, quench and vibrations of the glass with PET-MAD, 6 runs (103 atoms): 957 to 1,817 s each on 4 vCPUs (AMD EPYC, Intel Xeon).", "r²SCAN relaxation of the glass in our DFT code, 6 runs (103 atoms): 109 to 394 s each on 16 vCPUs (AMD EPYC, Intel Xeon).", "levels of the glass in our DFT code, once with HSE06 and twice with dielectric-dependent PBE0, 6 runs (103 atoms): 258 to 409 s each on 16 vCPUs (AMD EPYC, Intel Xeon).", "melt and quench of the insulator on the channel with PET-MAD, 10 runs (283 atoms): 1,146 to 1,542 s each on 16 vCPUs (AMD EPYC).", "r²SCAN relaxation of the stack in our DFT code, 10 runs (379 atoms): 193 to 1,032 s each on 16 vCPUs (AMD EPYC, Intel Xeon)."]}